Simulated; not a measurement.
{"formula": "YZrCu6", "space_group": "Pmm2", "property": "optical response and colour of a metal", "method": {"name": "r²SCAN", "program": "dft", "known_error": "In our tests on 21 metals, its reflectance near 633 nm missed the measured one by 4 percentage points in the median, but by 19 to 28 in copper, TiN and AuAl₂, and in an earlier test by 38 in VN."}, "notes": ["The spectrum is that of independent particles, without local fields or spin–orbit coupling. The free electrons' damping isn't calculated, but taken as 0.1 eV. The transitions between bands are smeared by 0.1 eV, and their lifetimes, which would smooth peaks and dips, are left out.", "A reflectance is a flat surface's at normal incidence, and the colour is that of its mirror reflection in daylight. They and ε are means over polarisations. The film is free-standing and has that mean ε, and the sunlight is AM1.5G. The sphere is far smaller than the wavelength, and a value for a range is a mean over photon energy.", "r²SCAN puts the filled d bands of Cu too high, so any transitions from them begin too low, in a true metal by some tenths of an eV.", "The lowest plasmon is taken as the first energy at which ε₁ rises through zero with an ε₂ under 2, or under 5 if that zero is sharp. The strongest peak of energy loss can lie far higher. Over 8 eV ε₁ often grazes zero, so the plasmon can be many eV wide, and another zero could have counted. Its energy hasn't been tested against measurement."], "structure": {"cell": {"a": 4.318, "b": 5.845, "c": 4.82}, "sites": [["Y", "1a", 0, 0, 0], ["Zr", "1d", 0.5, 0.5, 0.2935], ["Cu", "1b", 0, 0.5, 0.946], ["Cu", "1c", 0.5, 0, 0.419], ["Cu", "2g", 0, 0.2658, 0.4957], ["Cu", "2h", 0.5, 0.2869, 0.7914]], "relaxed_in": "r²SCAN", "starting_structure": "a calculated one from the Open Quantum Materials Database"}, "values": {"unscreened_plasma_energy_of_free_electrons_eV": 3.94, "least_unscreened_plasma_energy_over_polarisations_eV": 3.16, "polarisation_of_plasmon_and_onset": "along b", "lowest_plasmon_eV": 13.74, "interband_onset_eV": null, "reflectance_percent": {"450 nm": 48, "550 nm": 51, "633 nm": 58, "650 nm": 58}, "permittivity_at_633_nm": {"ε1": -4.2, "ε2": 16}, "interband_ε2": {"0.5 eV": 88, "0.75 eV": 52, "1 eV": 36, "1.25 eV": 24, "1.5 eV": 19, "2 eV": 15, "3 eV": 11, "5 eV": 8.1}, "plasmonic_quality_−ε1/ε2_at_633_nm": 0.27, "colour_CIELAB": {"L*": 77, "a*": 4, "b*": 4, "C*": 6}, "sunlight_absorbed_by_an_opaque_piece_percent": 38, "daylight_through_a_10_nm_film_percent": 31, "width_of_hyperbolic_range_eV": 0.0, "absorption_of_a_small_sphere_in_water_um2_per_um3": {"400 to 700 nm": 20, "700 to 1350 nm": 5.6}, "mean_interband_ε2_from_800_to_2500_nm": 40}, "ground_state": {"method": "r²SCAN", "program": "dft", "energy_above_hull_meV_per_atom": 70, "magnetic_order": "none"}, "notes_on_the_results": {"notes": ["The free electrons' plasma energy is 3.94 eV (4.0 along a, 4.6 along b and 3.2 along c). The plasmon is given for light polarised along b, where the crystal conducts best. That polarisation's ε₁ first rises through zero at 3.32 eV, but with an ε₂ of 7.8 that is too damped to count as a plasmon. The lowest zero that is sharp, or has little loss, is the plasmon at 13.74 eV.", "For light polarised along b, the ε₂ of the transitions between bands is already over 1 at 0.3 eV, the lowest energy that is looked at, so no onset is given. A clear window, in which it stays under 1 just above the plasmon, is looked for only where the plasmon lies under 5 eV.", "At 633 nm, by axis, ε is −1.9 + 12i along a, −8.9 + 10i along b and −1.8 + 25i along c. Depending on the polarisation, it reflects 49% along a, 65% along b and 59% along c, a contrast of 17 points by the unrounded values.", "The absorption of a small sphere of it in water has no strong, clear peak between 0.5 and 5 eV, but rises to 60 μm² per μm³ by 5 eV. The sphere's plasmon needs ε₁ near −3.5 and a small ε₂.", "From 3.13 eV to 4.87 eV, ε₁ is negative for one polarisation and positive for another, and that is the widest of several such stretches. But to count as hyperbolic it has to be larger in size than ε₂ in both, and no such range is 0.05 eV wide. Within that stretch it comes nearest at 3.56 eV, where ε is 1.1 + 9.9i along a, 0.52 + 8.7i along b and −2.6 + 11i along c."]}, "run_times": {"this_property": ["r²SCAN single point with independent-particle optics (8 atoms, 480 k-points, 240-point k-mesh for the optics, 118 bands, k·p interpolation between the k-points): 1.8 min on 4 vCPUs (AMD EPYC)."]}}